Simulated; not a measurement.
{"formula": "Ti4Ge3Si", "space_group": "P2_1/m", "property": "phonon-limited electrical resistivity", "method": {"name": "Harmonic phonons and their coupling to the electrons by linear response in r²SCAN, without spin–orbit coupling, and then the Boltzmann equation, whose result our own script scales to the converged plasma energy", "program": "dft", "known_error": "In our tests it gave 0.35 to 1.6 times the measured resistivities of 37 compounds, and typically 0.85 times."}, "notes": ["The resistivity is the ordered model's. Scattering by disorder is left out, and can far outweigh the phonons', so the disordered alloy's may be many times higher.", "The mesh of phonons stands for a supercell 11 Å wide. The electrons' smearing of 0.4 eV, with which the phonons were calculated, can hide a weak charge-density wave. For the sums over the Fermi surface, the phonons and their coupling were interpolated onto a much denser mesh.", "The resistivity that is given without an axis is the inverse of the conductivity's mean over directions, the mean free path is a mean too, and the plasma energy a root mean square.", "In our tests on 20 superconductors, λ in r²SCAN was typically 1.5 times the value inferred from experiment."], "caution": "Some of these results are doubtful; see the notes after them.", "structure": {"cell": {"a": 5.078, "b": 3.701, "c": 13.306, "beta": 90.22}, "sites": [["Ti", "2e", 0.1244, 0.25, 0.3367], ["Ti", "2e", 0.1334, 0.25, 0.8349], ["Ti", "2e", 0.3629, 0.25, 0.5926], ["Ti", "2e", 0.3672, 0.25, 0.0892], ["Ge", "2e", 0.6518, 0.25, 0.7735], ["Ge", "2e", 0.8376, 0.25, 0.5248], ["Ge", "2e", 0.8414, 0.25, 0.0261], ["Si", "2e", 0.6491, 0.25, 0.2731]], "relaxed_in": "r²SCAN", "starting_structure": "an ordered model of a disordered alloy, made by putting other elements into a structure from the Materials Project or the Crystallography Open Database and relaxing it with the learned potential PET-OMat"}, "values": {"resistivity_300K_microohm_cm": 31, "principal_resistivity_300K_microohm_cm": [30, 31, 32], "directions_of_principal_resistivity": ["at 3° to a", "along b", "at 3° to c"], "resistivity_rise_300K_percent_per_K": 0.39, "resistivity_77K_microohm_cm": 3.1, "resistivity_of_8nm_wire_along_best_of_three_axes_300K_microohm_cm": 74, "current_weighted_mean_free_path_300K_nm": 14, "drude_lifetime_300K_fs": 39, "electronic_thermal_conductivity_by_wiedemann_franz_300K_W_per_m_K": 24, "plasma_energy_eV": 2.0, "principal_plasma_energy_eV": [2.0, 2.0, 2.0], "directions_of_principal_plasma_energy": ["at 11° to c", "along b", "at 12° to a"], "root_mean_square_fermi_speed_1e6_m_per_s": 0.35, "states_of_both_spins_at_fermi_level_per_eV_per_atom": 0.2, "electron_phonon_coupling_lambda": 0.11, "transport_electron_phonon_coupling": 0.12, "phonon_energy_below_which_half_of_the_transport_coupling_lies_meV": 26, "phonon_energy_below_which_half_of_the_resistivity_at_77K_lies_meV": 19}, "ground_state": {"method": "r²SCAN", "program": "dft", "energy_above_hull_meV_per_atom": 32, "magnetic_order": "none"}, "notes_on_the_results": {"notes": ["The ground state is a semimetal, whose bands overlap by under 0.5 eV, so the values depend strongly on where the functional puts the bands' edges. Two such crystals that we compared with measurements got only about a third of their measured resistivities.", "The density of states is averaged over much less than 0.1 eV, and a mean over that range differs from it.", "In μΩ cm, the resistivity is 1207 times the transport coupling, λ_tr, over the square of the plasma energy in eV, times 0.91 for how fully 300 K excites the phonons, and times 0.99 for the rest: the current favours the states that scatter least, and the bands change within kT of the Fermi level. The rise with temperature and the value at 77 K are by Ziman's formula, which at 77 K lay 10 to 80% above the full Boltzmann equation in our tests.", "The wire is a square one along a, the best of three directions at right angles, whose walls scatter every electron diffusely. Wires in other directions may differ: in our two tests on cubic metals, they gave up to 7% more in NiAl, and about twice as much in ReO₃.", "The mean free path isn't scaled to the converged plasma energy, and its convergence with the mesh for the Fermi surface wasn't checked. With an eighth of the points on the mesh for the Fermi surface, the resistivity comes out within 1%, and changes by up to 4% along single directions, and the wire's differs by 8%. The full mesh's density of states is within 3% of the converged one. The phonons' own mesh wasn't refined. The phonons were calculated directly at none of the wavevectors that would double the primitive cell, so an instability there could be missed."]}, "run_times": {"this_property": ["r²SCAN single point (16 atoms, 40 k-points): 10 s on 4 vCPUs (AMD EPYC).", "r²SCAN single point (16 atoms, 352 k-points): 16 s on 16 vCPUs (AMD EPYC).", "r²SCAN relaxation (16 atoms, 140 k-points, 2 steps): 17 s on 16 vCPUs (AMD EPYC).", "r²SCAN DFPT electron–phonon coupling with its ground state, Boltzmann resistivity and Eliashberg equations (16 atoms, 243 k-points, 9-point q-mesh, 4,608-point fine k- and q-mesh): 13 h on 60 vCPUs (Intel Xeon).", "Together these used 791 vCPU-hours."]}}